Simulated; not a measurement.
{"step": "MoI* → Mo* + I*", "face": "hexagonal MoSi₂(10-11)", "about": "Part of a network of reactions for the thermal atomic layer deposition of MoSi2 on itself. The slab was cut from the crystal at rev-vdW-DF2's lattice (a = 4.612, c = 6.600 Å), and is 6.8 Å thick, with its lowest 45% of atoms held and Si outermost. In rev-vdW-DF2 it had the lowest surface energy, by only 0.7%, of 24 endings of 6 low-index faces that aren't polar, each in its smallest cell, at chemical potentials midway between those of the film's equilibria with its two neighbouring solids. In rev-vdW-DF2's tests of this slab with Cl, CO and an adatom, a finer k-mesh than the energies' moved an energy of adsorption by up to 0.02 eV (1.5%), a wider cell (where the site was the same) by 0.02 eV (1.3%), and more held layers by 0.03 eV (2.0%), where the percentages are of those energies' mean size. The solid MoSi2 of a cycle's reactions is the usual form, against which this one's static energy is +0.028 eV an atom in rev-vdW-DF2. The film is taken to be this form of the crystal, though it may grow in another, or be amorphous.", "method": "Plane-wave PAW DFT in our DFT code. rev-vdW-DF2 made the structures and vibrations, from starts that learned potentials proposed, and r²SCAN+rVV10, optB88-vdW and RPBE are single points on those structures. optB88-vdW is close kin to rev-vdW-DF2, so their agreement shows little, and RPBE has no dispersion, so it binds large fragments too weakly. A star marks what is adsorbed. Each fragment is alone in its cell on a clean face, where a film that grows is crowded and rough. Energies are electronic, with no zero-point energy unless they say so. The slab is Mo18Si42, with its lowest 27 atoms held, in a cell of 1.07 nm² by 22.5 Å, with a dipole correction. Its k-mesh is 2×2 shifted for structures and 3×3 for energies, which are extrapolated from a Gaussian smearing of 0.2 eV. Each energy had a search for lower electronic states. rev-vdW-DF2's also tested for a magnet, and the other methods have spin only where it found one. Wavenumbers are with the slab held still, so by the reduced mass the stretch of a bond to one of its atoms is too low, by up to about half where that atom is much the lighter. Reactants and products are each at their lowest found, and apart, from runs that aren't among those timed here. Atoms count as bonded within 1.22 times the sum of their covalent radii plus 0.1 Å, and hollows of different stacking aren't told apart.", "search": "The learned potential PET-MAD began 18 scans and 40 guesses with the bonds half made, and refined the lowest, which it also tried at 24 other places. Another learned potential climbed from 32 copies of the lowest tops. DFT tried 2 of the lowest paths, and a lower one may exist. Moves between sites and conformers are taken to be faster than the step. One calculator jumped between all these structures, which is the likely cause of any warning on its trajectory's energy.", "known_errors": ["Against 15 barriers of small molecules on Ru, Rh, Ir and NiAl, derived from measurements (three are those of functionals that match molecular beams, one of them RPBE), the mean absolute error was 0.41 eV (46% of the mean size) in rev-vdW-DF2, 0.50 (55%) in r²SCAN+rVV10, 0.35 (39%) in optB88-vdW and 0.16 (18%) in RPBE. On average rev-vdW-DF2 put the 7 from the gas 0.56 eV (77%) too low, the 5 splittings on the surface 0.29 eV (31%) too low and the 3 recombinations 0.28 eV (22%) too high. In rev-vdW-DF2, 29 differences between them of over 0.2 eV (0.87 on average) were 58% off, and 86% had the right sign. So rev-vdW-DF2 missed our pass mark (0.2 eV and 25%, with differences under 50% off and 85% right in sign). RPBE met it. Trends between faces are barely tested. No measured case had a halogen, a precursor or a large ligand, or was on Mo or a silicide.", "In all 26 whole reactions that were checked against tabulated enthalpies (of metal halides, carbonyls and RuO₄), all four methods put the way from the gaseous precursor to the film too far uphill, by a mean 1.6 to 1.9 eV a molecule (47% to 57% of the mean size). Their spread doesn't show this error, and how it's shared among the steps is unknown.", "A random 162 steps were searched again on PET-MAD alone, about three times as hard and from another seed. In rev-vdW-DF2 its top was over 0.1 eV lower (about 14% of a typical barrier) in 24, and that much higher in 11. Only 10 of the lower ones were converged saddles that lead to the products, and those were at most 0.5 eV lower.", "As a test of the program alone, VASP made r²SCAN+rVV10 single points on the same structures for 1099 steps of smaller fragments without spin. Its barriers differed from our DFT code's by a mean 0.004 eV (0.6% of their mean size), and by at most 0.03."], "outcome": "The top is a saddle that was converged on DFT's forces, with a negative curvature along its mode. DFT relaxations from its two sides gave the structures before and after it. Those could stop at 0.05 eV/Å, so either may be a shelf and no true minimum. The saddle's mode hardly changes the reacting Mo–I distance, so it's mainly another motion, such as a turn, a slide or an approach to the slab.", "top_above_the_reactants_eV": {"rev-vdW-DF2": 1.04, "r²SCAN+rVV10": 1.1, "optB88-vdW": 1.06, "RPBE": 1.16, "range": "0.12 eV, 11% of their mean size (0.06 eV without RPBE)"}, "reaction_energy_eV": {"rev-vdW-DF2": 0.63, "r²SCAN+rVV10": 0.83, "optB88-vdW": 0.62, "RPBE": 0.91, "range": "0.29 eV, 39% of their mean size (0.21 eV without RPBE)", "signs": "agree"}, "rates": {"about": "By transition-state theory, at kT/h over the highest in free energy of the top and the two sides, with no tunnelling, diffusion or count of equivalent paths. Where two fragments meet, a constant is per site, and is to be multiplied by both coverages. The adsorbate's atoms vibrate harmonically on a rigid slab, with imaginary modes and those under 50 cm⁻¹ raised to that, which understates the entropy of what is loosely bound.", "°C": [200, 300, 400], "forward": {"rev-vdW-DF2_zero_point_change_to_the_top_eV": -0.01, "rev-vdW-DF2_prefactor_over_the_top_at_300_°C_per_s": "2.2e+12", "log10_rate_constant_per_s": {"rev-vdW-DF2": [1.3, 3.3, 4.6], "r²SCAN+rVV10": [0.7, 2.7, 4.2], "optB88-vdW": [1.1, 3.1, 4.5], "RPBE": [0.1, 2.3, 3.8], "range": [1.2, 1.0, 0.8], "range_without_RPBE": [0.6, 0.6, 0.4]}}, "backward": {"rev-vdW-DF2_zero_point_change_to_the_top_eV": 0.0, "rev-vdW-DF2_prefactor_over_the_top_at_300_°C_per_s": "1.7e+12", "log10_rate_constant_per_s": {"rev-vdW-DF2": [7.8, 8.6, 9.1], "r²SCAN+rVV10": [9.3, 9.8, 10.2], "optB88-vdW": [7.5, 8.3, 8.9], "RPBE": [9.6, 10.1, 10.4], "range": [2.1, 1.8, 1.5], "range_without_RPBE": [1.8, 1.5, 1.3]}}}, "in_rev-vdW-DF2": {"apart": {"MoI*": "Mo to 2 Mo and 3 Si", "Mo*": "Mo to 2 Mo and 4 Si", "I*": "I to 1 Mo and 1 Si"}, "along_the_path": {"before": {"eV_against_the_top_on_the_structures_mesh": -0.86, "parting_Mo1–I2_Å": 2.63, "bonded": "Mo to 1 Mo and 4 Si"}, "top": {"eV_against_the_top_on_the_structures_mesh": 0.0, "parting_Mo1–I2_Å": 2.76, "bonded": "Mo to 1 Mo and 4 Si"}, "after": {"eV_against_the_top_on_the_structures_mesh": -0.36, "parting_Mo1–I2_Å": 4.42, "bonded": "Mo to 1 Mo and 4 Si; I to 1 Mo and 1 Si"}}, "at_the_top": {"bonds_to_the_slab_Å": {"Mo1–Si(s)": [2.41, 2.47, 2.49, 2.49], "Mo1–Mo(s)": [2.99]}, "own_bonds_Å": {"Mo1–I2": 2.76}, "bader_charge_e": -0.12, "bader_charges_e": {"Mo1": 0.24, "I2": -0.36}, "work_function_eV": {"clean": 5.07, "with_it": 4.81}, "d_band_centre_of_the_bonded_atoms_when_clean_eV": -0.28, "largest_move_of_a_slab_atom_Å": 0.9, "wavenumbers_cm-1": "18i 49 91 178 193 212", "structure_Å": "Mo1 0.00 0.00 0.92; I2 1.50 -1.92 2.20; Mo(s) 0.05 1.45 -1.69; Si(s) 0.99 -0.95 -1.07; Si(s) -2.08 0.28 -0.42; Si(s) -1.12 -2.02 0.00; Si(s) 1.96 1.22 0.03"}}, "notes_on_the_results": {"doubts": ["I* moves an atom of the slab by 0.85 Å, so it doesn't simply lie on the face as that was cut.", "The top moves an atom of the slab by 0.9 Å, so it doesn't simply lie on the face as that was cut."]}, "run_times": ["a search for a fragment's poses with the learned potential PET-MAD (62 atoms): 81 s on 16 vCPUs (AMD EPYC).", "a search for a step's saddles with the learned potential PET-MAD (62 atoms): 336 s on 16 vCPUs (Intel Xeon).", "rev-vdW-DF2 search for a saddle and its ends in our DFT code, with the learned potential PET-MAD choosing the steps (62 atoms): 659 s on 16 vCPUs (AMD EPYC).", "rev-vdW-DF2 relaxation of a slab in our DFT code (60 atoms): 35 s on 16 vCPUs (Intel Xeon).", "rev-vdW-DF2 single point on a slab in our DFT code, with a search for lower electronic states, 3 runs (60 to 62 atoms): 17 to 372 s each on 16 vCPUs (AMD EPYC, Intel Xeon).", "r²SCAN+rVV10 single point on a slab in our DFT code, with a search for lower electronic states, 2 runs (60 to 62 atoms): 61 to 235 s each on 16 vCPUs (AMD EPYC, Intel Xeon).", "optB88-vdW single point on a slab in our DFT code, with a search for lower electronic states, 2 runs (60 to 62 atoms): 55 to 101 s each on 16 vCPUs (Intel Xeon).", "RPBE single point on a slab in our DFT code, with a search for lower electronic states, 2 runs (60 to 62 atoms): 21 to 34 s each on 16 vCPUs (AMD EPYC, Intel Xeon).", "searches for saddles and their ends with a learned potential, and not DFT (62 atoms): 37 s on one shared H100.", "rev-vdW-DF2 force constants of an adsorbate by finite differences in our DFT code (62 atoms): 293 s on 16 vCPUs (Intel Xeon)."]}